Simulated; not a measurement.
{"formula": "KFe2PdCl8", "space_group": "C2/m", "property": "relaxed structure and formation energy", "method": {"name": "r²SCAN+U+rVV10 (U = 2.5 eV on Fe)", "program": "dft", "known_error": "On oxides and halides with a U in our tests, it missed measured formation enthalpies by 0.03 eV per atom and volumes by 2% on average. Its competing phases and elements may have used any of our builds. Put on one zero, their energies agreed within 0.13 meV per atom in nine of ten, but about one magnetic run in fifty ended in another state."}, "notes": ["A learned potential took the relaxation's first steps, and DFT finished it. No distortion of lower symmetry was looked for, except any that an order of spins or orbitals brings, so the crystal may be unstable against one.", "The hull is built from a list of measured and predicted phases of these elements, in the same method. Most of those were relaxed by a learned potential and then loosely by DFT, which in a few left the potential's cell as it was.", "The energies of the metals with a U, and of O₂, F₂ and Cl₂, each have a shift that is fitted to measured formation enthalpies.", "A label such as Cl1 counts that element's sites, in the structure's order.", "Our list of phases has no other structure of this formula, so none was compared.", "Its gap is called direct or indirect in the zone of the magnetic cell, which is twice as large as the crystal's primitive cell and folds its bands.", "r²SCAN+U+rVV10 can choose the wrong magnetic order, or give one to a crystal that really has none."], "caution": "Some of these results are doubtful; see the notes after them.", "structure": {"cell": {"a": 12.666, "b": 6.679, "c": 7.989, "beta": 111.27}, "sites": [["K", "2a", 0, 0, 0], ["Fe", "4i", 0.1935, 0, 0.6619], ["Pd", "2d", 0, 0.5, 0.5], ["Cl", "4i", 0.1841, 0, 0.3828], ["Cl", "4i", 0.3699, 0, 0.8464], ["Cl", "8j", 0.0983, 0.2543, 0.7262]], "relaxed_in": "r²SCAN+U+rVV10 (U = 2.5 eV on Fe)", "before_relaxation": {"source": "a calculated one from the Alexandria database", "space_group": "C2/m", "cell": {"a": 13.826, "b": 6.755, "c": 8.551, "beta": 116.27}, "sites": [["K", "2a", 0, 0, 0], ["Fe", "4i", 0.1895, 0, 0.6599], ["Pd", "2d", 0, 0.5, 0.5], ["Cl", "4i", 0.1731, 0, 0.3922], ["Cl", "4i", 0.358, 0, 0.8565], ["Cl", "8j", 0.1035, 0.2565, 0.7122]]}}, "values": {"formation_energy_eV_per_atom": -1.107, "energy_above_hull_meV_per_atom": 102, "band_gap_eV": 0.93, "gap_is_direct": false, "least_direct_gap_eV": 1.0, "density_g_per_cm3": 2.85, "volume_Å3_per_atom": 26.24, "magnetic_order": "antiferromagnetic", "kind_of_order_is_decided_in_this_method": true, "net_moment_μB_per_formula_unit": 0.0, "dimensions_of_bonding": 3, "is_polar": false, "nearest_neighbours_Å": {"Fe–Cl": 2.18, "Pd–Cl": 2.42, "K–Cl": 3.1}, "neighbours": {"K": "10 Cl (2 at 3.10, 4 at 3.35 and 4 at 3.73 Å)", "Fe": "4 Cl (1 at 2.18, 1 at 2.19 and 2 at 2.25 Å) [FeCl₄ tetrahedron, angles 98 to 113°]", "Pd": "4 Cl at 2.42 Å [PdCl₄ square, angles 85 to 95°]", "Cl1": "1 Fe at 2.19 Å and 1 K at 3.10 Å", "Cl2": "1 Fe at 2.18 Å and 2 K at 3.73 Å", "Cl3": "1 Fe at 2.25 Å, 1 Pd at 2.42 Å (Fe–Cl–Pd 121°) and 1 K at 3.35 Å"}, "lowest_mixture_of_other_formulas": [{"formula": "FeCl2", "space_group": "C2/m", "share_of_atoms": 0.5, "formation_energy_eV_per_atom": -1.217, "structure_is_from": "the Materials Project"}, {"formula": "K2PdCl6", "space_group": "Fm-3m", "share_of_atoms": 0.375, "formation_energy_eV_per_atom": -1.39, "structure_is_from": "the Materials Project"}, {"formula": "PdCl2", "space_group": "P2_1/c", "share_of_atoms": 0.125, "formation_energy_eV_per_atom": -0.637, "structure_is_from": "the Materials Project"}], "energy_above_that_mixture_meV_per_atom": 102}, "notes_on_the_results": {"notes": ["Through its 4 Cl, Fe shares corners with 2 Pd. Through its 4 Cl, Pd shares corners with 4 Fe. That count leaves out K.", "The formation energy is relative to bcc K, Fe's fitted energy, fcc Pd (ferromagnetic in r²SCAN+rVV10, unlike the real metal; the moments lower that metal by about 10 meV per Pd atom) and Cl₂'s fitted energy.", "Occupations of the d shells' natural orbitals, out of 1 for each spin, with U = 2.5 eV on Fe: Fe, majority 1.00 × 3, 0.99 × 2 and minority 0.27, 0.26, 0.22, 0.14, 0.13.", "The crystal has moments on Pd, which has no U, and in our tests on such compounds the gap in r²SCAN+U+rVV10 was typically a third of HSE06's."]}, "run_times": {"relaxation_and_ground_state": ["The learned potential PET-OMat, first guess at the structure, which DFT may not use (12 atoms): 8 s on 4 vCPUs (Intel Xeon).", "r²SCAN+U+rVV10 single point (12 atoms, 30 k-points, spin-polarised): 96 s on 4 vCPUs (Intel Xeon).", "r²SCAN+U+rVV10 single point, 4 runs (12 atoms, spin-polarised, light settings): from 17 s (48 k-points) to 30 s (60 k-points) on 16 vCPUs (Intel Xeon), summing to 1.8 min.", "r²SCAN+U+rVV10 relaxation, 5 runs (spin-polarised): from 15 s (12 atoms, 60 k-points, 2 steps) to 1.8 min (24 atoms, 72 k-points, 4 steps) on 16 vCPUs (Intel Xeon), summing to 3.5 min.", "r²SCAN+U+rVV10 single point, 29 runs (spin-polarised): from 7 s (12 atoms, 48 k-points, light settings) to 41 s (24 atoms, 24 k-points, light settings) on 16 vCPUs (Intel Xeon), summing to 8.8 min.", "r²SCAN+U+rVV10 single point, 2 runs (12 atoms): 23 s (48 k-points, light settings) and 30 s (30 k-points, spin-polarised) on 4 vCPUs (Intel Xeon).", "r²SCAN+U+rVV10 single point with band energies, 2 runs (24 atoms, 72 k-points, spin-polarised): 67 s (bands at 37 k-points) and 1.7 min (bands at 78 k-points) on 16 vCPUs (Intel Xeon).", "Together these used 4.7 vCPU-hours."]}}